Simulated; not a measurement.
{"series": "On GaF₃(01-12) with one added GaF₃ unit, one Ga atom takes one acac after another", "what_changes": "their number", "about": "These values are gathered from the members' own records, and the series may have further members that aren't given here. A pair of members is compared in the methods that have both. The methods disagree on it if two put it in opposite orders, each by more than any stated margin, and it's otherwise too close to tell if one is within that margin. Signs are counted likewise. A percentage is null where the mean size is within the margin. Agreement between methods doesn't show that they're right.", "quantities": [{"quantity": "the energy to take up the last ligand from its acid, in eV", "methods_and_checks": ["A model of a step in thermal atomic layer etching. Materials and reagents are varied systematically, so this pair needn't be a known or workable etch. Each value is the energy of its equation's right side less the left, so a large positive one is a very unfavourable step. What isn't in square brackets is a gas. Each gas is the one written molecule, though some would condense or form dimers, as those of Al and Ga do strongly. Plane-wave PAW DFT, with no zero-point terms. Learned potentials proposed the structures, r²SCAN+rVV10 converged them, and any other method is a single point on those. RPBE has no dispersion term, so can put a state that dispersion binds, as it does a large adsorbed molecule, far too high. This sort missed our check against the temperatures at which chlorosilanes and TiCl₄ begin to etch fluoride powders, which tests only an order. Over 17 cases, the energy of an atom's whole removal from one flat face in r²SCAN+rVV10 put 28 of 38 like pairs (74%) in the measured order, where the mark was 75% and chance gives 50%. Those cases rest on seven slabs, and no other ligand or sort of surface was tested. With two or more ligands on the atom, one search alone can miss a far lower form. "], "members": [{"member": "1", "note": "[surface] + Hacac → [Ga with 1 acac] + HF. acac is acetylacetonate.", "r²SCAN+rVV10": -0.9, "HSE06-D3(BJ)": -0.75, "rev-vdW-DF2": -0.68, "ωB97M-V": -0.98}, {"member": "2", "note": "[Ga with 1 acac] + Hacac → [Ga with 2 acac] + HF. acac is acetylacetonate.", "r²SCAN+rVV10": -0.76, "HSE06-D3(BJ)": -0.97, "rev-vdW-DF2": -0.83, "RPBE": -0.63, "ωB97M-V": -0.88}, {"member": "3", "note": "[Ga with 2 acac] + Hacac → [Ga with 3 acac] + HF. acac is acetylacetonate.", "r²SCAN+rVV10": -0.13, "HSE06-D3(BJ)": 0.01, "rev-vdW-DF2": 0.15, "RPBE": 1.48, "ωB97M-V": -0.27}]}, {"quantity": "the energy for the atom to leave with its ligands, in eV", "methods_and_checks": ["A model of a step in thermal atomic layer etching. Materials and reagents are varied systematically, so this pair needn't be a known or workable etch. Each value is the energy of its equation's right side less the left, so a large positive one is a very unfavourable step. What isn't in square brackets is a gas. Each gas is the one written molecule, though some would condense or form dimers, as those of Al and Ga do strongly. Plane-wave PAW DFT, with no zero-point terms. Learned potentials proposed the structures, r²SCAN+rVV10 converged them, and any other method is a single point on those. RPBE has no dispersion term, so can put a state that dispersion binds, as it does a large adsorbed molecule, far too high. This sort missed our check against the temperatures at which chlorosilanes and TiCl₄ begin to etch fluoride powders, which tests only an order. Over 17 cases, the energy of an atom's whole removal from one flat face in r²SCAN+rVV10 put 28 of 38 like pairs (74%) in the measured order, where the mark was 75% and chance gives 50%. Those cases rest on seven slabs, and no other ligand or sort of surface was tested. With two or more ligands on the atom, one search alone can miss a far lower form. "], "members": [{"member": "1", "note": "[Ga with 1 acac] → [vacancy] + GaF₂(acac).", "r²SCAN+rVV10": 2.81, "HSE06-D3(BJ)": 2.17, "rev-vdW-DF2": 1.93, "RPBE": -0.25, "ωB97M-V": 2.67}, {"member": "2", "note": "[Ga with 2 acac] → [vacancy] + GaF(acac)₂.", "r²SCAN+rVV10": 3.53, "HSE06-D3(BJ)": 3.15, "rev-vdW-DF2": 2.83, "RPBE": 0.67, "ωB97M-V": 3.48}, {"member": "3", "note": "[Ga with 3 acac] → [vacancy] + Ga(acac)₃.", "r²SCAN+rVV10": 3.5, "HSE06-D3(BJ)": 3.04, "rev-vdW-DF2": 2.62, "RPBE": -0.53, "ωB97M-V": 3.55}], "agreement": {"margin": 0.03, "all methods but RPBE": {"on_each_member's_sign": {"agree": 3, "disagree": 0}, "on_each_pair's_order": {"agree": 2, "disagree": 1}}, "all methods": {"on_each_member's_sign": {"agree": 1, "disagree": 2}, "on_each_pair's_order": {"agree": 1, "disagree": 2}}, "HSE06-D3(BJ) against r²SCAN+rVV10": {"on_each_member's_sign": {"agree": 3, "disagree": 0}, "on_each_pair's_order": {"agree": 2, "disagree": 0, "too_close_to_tell": 1}, "mean_difference": -0.493, "mean_absolute_difference_as_percent_of_the_mean_size": 15.0, "mean_absolute_difference_in_changes_between_members_as_percent_of_their_mean_size": 36.1}, "rev-vdW-DF2 against r²SCAN+rVV10": {"on_each_member's_sign": {"agree": 3, "disagree": 0}, "on_each_pair's_order": {"agree": 2, "disagree": 0, "too_close_to_tell": 1}, "mean_difference": -0.82, "mean_absolute_difference_as_percent_of_the_mean_size": 25.0, "mean_absolute_difference_in_changes_between_members_as_percent_of_their_mean_size": 25.0}, "ωB97M-V against r²SCAN+rVV10": {"on_each_member's_sign": {"agree": 3, "disagree": 0}, "on_each_pair's_order": {"agree": 2, "disagree": 0, "too_close_to_tell": 1}, "mean_difference": -0.0467, "mean_absolute_difference_as_percent_of_the_mean_size": 2.4, "mean_absolute_difference_in_changes_between_members_as_percent_of_their_mean_size": 26.4}, "RPBE against r²SCAN+rVV10": {"on_each_member's_sign": {"agree": 1, "disagree": 2}, "on_each_pair's_order": {"agree": 1, "disagree": 1, "too_close_to_tell": 1}, "mean_difference": -3.32, "mean_absolute_difference_as_percent_of_the_mean_size": 101.1, "mean_absolute_difference_in_changes_between_members_as_percent_of_their_mean_size": 162.5}}}, {"quantity": "the energy of the whole removal from this site, in eV", "methods_and_checks": ["A model of a step in thermal atomic layer etching. Materials and reagents are varied systematically, so this pair needn't be a known or workable etch. Each value is the energy of its equation's right side less the left, so a large positive one is a very unfavourable step. What isn't in square brackets is a gas. Each gas is the one written molecule, though some would condense or form dimers, as those of Al and Ga do strongly. Plane-wave PAW DFT, with no zero-point terms. Learned potentials proposed the structures, r²SCAN+rVV10 converged them, and any other method is a single point on those. RPBE has no dispersion term, so can put a state that dispersion binds, as it does a large adsorbed molecule, far too high. This sort missed our check against the temperatures at which chlorosilanes and TiCl₄ begin to etch fluoride powders, which tests only an order. Over 17 cases, the energy of an atom's whole removal from one flat face in r²SCAN+rVV10 put 28 of 38 like pairs (74%) in the measured order, where the mark was 75% and chance gives 50%. Those cases rest on seven slabs, and no other ligand or sort of surface was tested. With two or more ligands on the atom, one search alone can miss a far lower form. "], "members": [{"member": "1", "note": "[surface] + Hacac → [vacancy] + GaF₂(acac) + HF.", "r²SCAN+rVV10": 1.91, "HSE06-D3(BJ)": 1.42, "rev-vdW-DF2": 1.25, "RPBE": 0.22, "ωB97M-V": 1.69}, {"member": "2", "note": "[surface] + 2 Hacac → [vacancy] + GaF(acac)₂ + 2 HF.", "r²SCAN+rVV10": 1.87, "HSE06-D3(BJ)": 1.43, "rev-vdW-DF2": 1.32, "RPBE": 0.5, "ωB97M-V": 1.62}, {"member": "3", "note": "[surface] + 3 Hacac → [vacancy] + Ga(acac)₃ + 3 HF.", "r²SCAN+rVV10": 1.72, "HSE06-D3(BJ)": 1.33, "rev-vdW-DF2": 1.26, "RPBE": 0.78, "ωB97M-V": 1.43}], "agreement": {"margin": 0.03, "all methods but RPBE": {"on_each_member's_sign": {"agree": 3, "disagree": 0}, "on_each_pair's_order": {"agree": 1, "disagree": 1, "too_close_to_tell": 1}}, "all methods": {"on_each_member's_sign": {"agree": 3, "disagree": 0}, "on_each_pair's_order": {"agree": 0, "disagree": 3}}, "HSE06-D3(BJ) against r²SCAN+rVV10": {"on_each_member's_sign": {"agree": 3, "disagree": 0}, "on_each_pair's_order": {"agree": 2, "disagree": 0, "too_close_to_tell": 1}, "mean_difference": -0.44, "mean_absolute_difference_as_percent_of_the_mean_size": 24.0, "mean_absolute_difference_in_changes_between_members_as_percent_of_their_mean_size": 52.6}, "rev-vdW-DF2 against r²SCAN+rVV10": {"on_each_member's_sign": {"agree": 3, "disagree": 0}, "on_each_pair's_order": {"agree": 1, "disagree": 1, "too_close_to_tell": 1}, "mean_difference": -0.557, "mean_absolute_difference_as_percent_of_the_mean_size": 30.4, "mean_absolute_difference_in_changes_between_members_as_percent_of_their_mean_size": 105.3}, "ωB97M-V against r²SCAN+rVV10": {"on_each_member's_sign": {"agree": 3, "disagree": 0}, "on_each_pair's_order": {"agree": 3, "disagree": 0}, "mean_difference": -0.253, "mean_absolute_difference_as_percent_of_the_mean_size": 13.8, "mean_absolute_difference_in_changes_between_members_as_percent_of_their_mean_size": 36.8}, "RPBE against r²SCAN+rVV10": {"on_each_member's_sign": {"agree": 3, "disagree": 0}, "on_each_pair's_order": {"agree": 0, "disagree": 3}, "mean_difference": -1.33, "mean_absolute_difference_as_percent_of_the_mean_size": 72.7, "mean_absolute_difference_in_changes_between_members_as_percent_of_their_mean_size": 394.7}}}, {"quantity": "the energy of the whole removal from the bulk crystal, in eV", "methods_and_checks": ["A model of a step in thermal atomic layer etching. Materials and reagents are varied systematically, so this pair needn't be a known or workable etch. Each value is the energy of its equation's right side less the left, so a large positive one is a very unfavourable step. What isn't in square brackets is a gas. Each gas is the one written molecule, though some would condense or form dimers, as those of Al and Ga do strongly. Plane-wave PAW DFT, with no zero-point terms. Learned potentials proposed the structures, r²SCAN+rVV10 converged them, and any other method is a single point on those. RPBE has no dispersion term, so can put a state that dispersion binds, as it does a large adsorbed molecule, far too high. This sort missed our check against the temperatures at which chlorosilanes and TiCl₄ begin to etch fluoride powders, which tests only an order. Over 17 cases, the energy of an atom's whole removal from one flat face in r²SCAN+rVV10 put 28 of 38 like pairs (74%) in the measured order, where the mark was 75% and chance gives 50%. Those cases rest on seven slabs, and no other ligand or sort of surface was tested. With two or more ligands on the atom, one search alone can miss a far lower form. "], "members": [{"member": "1", "note": "[Ga's share of the crystal] + Hacac → GaF₂(acac) + HF.", "r²SCAN+rVV10": 1.83, "HSE06-D3(BJ)": 1.46, "rev-vdW-DF2": 1.3, "RPBE": 0.41, "ωB97M-V": 1.64}, {"member": "2", "note": "[Ga's share of the crystal] + 2 Hacac → GaF(acac)₂ + 2 HF.", "r²SCAN+rVV10": 1.8, "HSE06-D3(BJ)": 1.47, "rev-vdW-DF2": 1.38, "RPBE": 0.69, "ωB97M-V": 1.57}, {"member": "3", "note": "[Ga's share of the crystal] + 3 Hacac → Ga(acac)₃ + 3 HF.", "r²SCAN+rVV10": 1.65, "HSE06-D3(BJ)": 1.37, "rev-vdW-DF2": 1.32, "RPBE": 0.98, "ωB97M-V": 1.38}], "agreement": {"margin": 0.03, "all methods but RPBE": {"on_each_member's_sign": {"agree": 3, "disagree": 0}, "on_each_pair's_order": {"agree": 1, "disagree": 1, "too_close_to_tell": 1}}, "all methods": {"on_each_member's_sign": {"agree": 3, "disagree": 0}, "on_each_pair's_order": {"agree": 0, "disagree": 3}}, "HSE06-D3(BJ) against r²SCAN+rVV10": {"on_each_member's_sign": {"agree": 3, "disagree": 0}, "on_each_pair's_order": {"agree": 2, "disagree": 0, "too_close_to_tell": 1}, "mean_difference": -0.327, "mean_absolute_difference_as_percent_of_the_mean_size": 18.6, "mean_absolute_difference_in_changes_between_members_as_percent_of_their_mean_size": 50.0}, "rev-vdW-DF2 against r²SCAN+rVV10": {"on_each_member's_sign": {"agree": 3, "disagree": 0}, "on_each_pair's_order": {"agree": 1, "disagree": 0, "too_close_to_tell": 2}, "mean_difference": -0.427, "mean_absolute_difference_as_percent_of_the_mean_size": 24.2, "mean_absolute_difference_in_changes_between_members_as_percent_of_their_mean_size": 111.1}, "ωB97M-V against r²SCAN+rVV10": {"on_each_member's_sign": {"agree": 3, "disagree": 0}, "on_each_pair's_order": {"agree": 2, "disagree": 0, "too_close_to_tell": 1}, "mean_difference": -0.23, "mean_absolute_difference_as_percent_of_the_mean_size": 13.1, "mean_absolute_difference_in_changes_between_members_as_percent_of_their_mean_size": 44.4}, "RPBE against r²SCAN+rVV10": {"on_each_member's_sign": {"agree": 3, "disagree": 0}, "on_each_pair's_order": {"agree": 0, "disagree": 2, "too_close_to_tell": 1}, "mean_difference": -1.07, "mean_absolute_difference_as_percent_of_the_mean_size": 60.6, "mean_absolute_difference_in_changes_between_members_as_percent_of_their_mean_size": 416.7}}}, {"quantity": "the energy to take up the last ligand from another reagent, in eV", "methods_and_checks": ["A model of a step in thermal atomic layer etching. Materials and reagents are varied systematically, so this pair needn't be a known or workable etch. Each value is the energy of its equation's right side less the left, so a large positive one is a very unfavourable step. What isn't in square brackets is a gas. Each gas is the one written molecule, though some would condense or form dimers, as those of Al and Ga do strongly. Plane-wave PAW DFT, with no zero-point terms. Learned potentials proposed the structures, r²SCAN+rVV10 converged them, and any other method is a single point on those. RPBE has no dispersion term, so can put a state that dispersion binds, as it does a large adsorbed molecule, far too high. This sort missed our check against the temperatures at which chlorosilanes and TiCl₄ begin to etch fluoride powders, which tests only an order. Over 17 cases, the energy of an atom's whole removal from one flat face in r²SCAN+rVV10 put 28 of 38 like pairs (74%) in the measured order, where the mark was 75% and chance gives 50%. Those cases rest on seven slabs, and no other ligand or sort of surface was tested. With two or more ligands on the atom, one search alone can miss a far lower form. "], "members": [{"member": "1", "note": "[surface] + Sn(acac)₂ → [Ga with 1 acac] + SnF(acac).", "r²SCAN+rVV10": -1.13, "HSE06-D3(BJ)": -0.98, "rev-vdW-DF2": -0.95, "RPBE": -0.1, "ωB97M-V": -1.13}, {"member": "2", "note": "[Ga with 1 acac] + Sn(acac)₂ → [Ga with 2 acac] + SnF(acac).", "r²SCAN+rVV10": -0.98, "HSE06-D3(BJ)": -1.2, "rev-vdW-DF2": -1.1, "RPBE": -1.2, "ωB97M-V": -1.02}, {"member": "3", "note": "[Ga with 2 acac] + Sn(acac)₂ → [Ga with 3 acac] + SnF(acac).", "r²SCAN+rVV10": -0.35, "HSE06-D3(BJ)": -0.21, "rev-vdW-DF2": -0.11, "RPBE": 0.92, "ωB97M-V": -0.41}], "agreement": {"margin": 0.03, "all methods but RPBE": {"on_each_member's_sign": {"agree": 3, "disagree": 0}, "on_each_pair's_order": {"agree": 2, "disagree": 1}}, "all methods": {"on_each_member's_sign": {"agree": 2, "disagree": 1}, "on_each_pair's_order": {"agree": 2, "disagree": 1}}, "HSE06-D3(BJ) against r²SCAN+rVV10": {"on_each_member's_sign": {"agree": 3, "disagree": 0}, "on_each_pair's_order": {"agree": 2, "disagree": 1}, "mean_difference": 0.0233, "mean_absolute_difference_as_percent_of_the_mean_size": 20.7, "mean_absolute_difference_in_changes_between_members_as_percent_of_their_mean_size": 47.4}, "rev-vdW-DF2 against r²SCAN+rVV10": {"on_each_member's_sign": {"agree": 3, "disagree": 0}, "on_each_pair's_order": {"agree": 2, "disagree": 1}, "mean_difference": 0.1, "mean_absolute_difference_as_percent_of_the_mean_size": 22.0, "mean_absolute_difference_in_changes_between_members_as_percent_of_their_mean_size": 46.2}, "ωB97M-V against r²SCAN+rVV10": {"on_each_member's_sign": {"agree": 3, "disagree": 0}, "on_each_pair's_order": {"agree": 3, "disagree": 0}, "mean_difference": -0.0333, "mean_absolute_difference_as_percent_of_the_mean_size": 4.1, "mean_absolute_difference_in_changes_between_members_as_percent_of_their_mean_size": 7.7}, "RPBE against r²SCAN+rVV10": {"on_each_member's_sign": {"agree": 2, "disagree": 1}, "on_each_pair's_order": {"agree": 2, "disagree": 1}, "mean_difference": 0.693, "mean_absolute_difference_as_percent_of_the_mean_size": 102.4, "mean_absolute_difference_in_changes_between_members_as_percent_of_their_mean_size": 191.0}}}, {"quantity": "the energy of the whole removal from this site by that reagent, in eV", "methods_and_checks": ["A model of a step in thermal atomic layer etching. Materials and reagents are varied systematically, so this pair needn't be a known or workable etch. Each value is the energy of its equation's right side less the left, so a large positive one is a very unfavourable step. What isn't in square brackets is a gas. Each gas is the one written molecule, though some would condense or form dimers, as those of Al and Ga do strongly. Plane-wave PAW DFT, with no zero-point terms. Learned potentials proposed the structures, r²SCAN+rVV10 converged them, and any other method is a single point on those. RPBE has no dispersion term, so can put a state that dispersion binds, as it does a large adsorbed molecule, far too high. This sort missed our check against the temperatures at which chlorosilanes and TiCl₄ begin to etch fluoride powders, which tests only an order. Over 17 cases, the energy of an atom's whole removal from one flat face in r²SCAN+rVV10 put 28 of 38 like pairs (74%) in the measured order, where the mark was 75% and chance gives 50%. Those cases rest on seven slabs, and no other ligand or sort of surface was tested. With two or more ligands on the atom, one search alone can miss a far lower form. "], "members": [{"member": "1", "note": "[surface] + Sn(acac)₂ → [vacancy] + GaF₂(acac) + SnF(acac).", "r²SCAN+rVV10": 1.68, "HSE06-D3(BJ)": 1.19, "rev-vdW-DF2": 0.98, "RPBE": -0.35, "ωB97M-V": 1.54}, {"member": "2", "note": "[surface] + 2 Sn(acac)₂ → [vacancy] + GaF(acac)₂ + 2 SnF(acac).", "r²SCAN+rVV10": 1.42, "HSE06-D3(BJ)": 0.97, "rev-vdW-DF2": 0.79, "RPBE": -0.63, "ωB97M-V": 1.33}, {"member": "3", "note": "[surface] + 3 Sn(acac)₂ → [vacancy] + Ga(acac)₃ + 3 SnF(acac).", "r²SCAN+rVV10": 1.03, "HSE06-D3(BJ)": 0.64, "RPBE": -0.92, "ωB97M-V": 0.98}]}]}